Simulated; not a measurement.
{"material": "amorphous SiO₂/largely crystalline HfO₂ with an oxide layer of 75% Tl and 25% La", "family": "dipole layers between amorphous silica and largely crystalline hafnia", "design": {"dopant": "Tl", "codopant": "La", "share": 25}, "added_cations_1e14_per_cm2": {"La": 1.81, "Tl": 5.44}, "method": "Learned potentials made this structure. NEP89 quenched the two films, and PET-MAD relaxed them, and then, with every mass set to 25 u, melted the middle of the stack at 5000 K, held it at 3200 K for 4.5 ps, cooled it to 1400 K in 9 ps and then to 100 K, and relaxed it. r²SCAN at 500 eV (PAW, Γ point, dipole correction) then relaxed it for up to 12 steps, towards 0.12 eV/Å. Atoms tagged 0 stayed where the potentials put them, and those tagged 2 moved as one body. The undoped stacks' and crystalline oxides' values were calculated beforehand in the DFT code, with the same PAW files. A threshold shift is the vacuum step of a blank, which is the same stack with a layer of HfO₂, less this stack's.", "check_against_measurements": "This method missed its check: for six elements, differences between mean shifts were 0.32 V off, where 0.25 was allowed and predicting no change gives 0.44. That supports a large change's direction, and not its size. The other quantities are unchecked. No measured shift was compared for Tl.", "limits": "There is no silicon channel, gate metal or fixed charge, and the layer was put at the interface by hand. The potentials have no explicit long-range electrostatics. PET-MAD's energies favour large dipoles more than r²SCAN's do, so it probably exaggerates differences between layers. The slab's free faces can set its gap. The melt's height is fixed by an assumed volume for each oxide, which the added thickness mostly repeats.", "note": "This is one small glass. Its step scatters from glass to glass by 0.6 to 1.2 V, depending on the layer, so only the mean of many is a prediction. A state's shares are as the DFT code divides it among the atoms, and another division would give other shares.", "zero_of_the_shifts": "The blank only adds HfO₂ to HfO₂, which should shift nothing, yet its vacuum step lies 0.26 ± 0.05 V from that of the stack with no layer, for an unknown cause. So the zero of these shifts is unsure by about that much, and those from the blank were mostly more negative than the measured ones.", "threshold_shift_of_all_cells_V": {"mean": -1.09, "standard_error": 0.087, "cells": 125, "mean_from_the_stack_with_no_layer": -0.82}, "r2SCAN": {"vacuum_step_hafnia_less_silica_eV": -0.316, "slab_gap_eV": 3.377, "highest_filled_state_shares": {"O": 0.56, "Si": 0.0, "Hf": 0.04, "La": 0.01, "Tl": 0.39}, "lowest_empty_state_shares": {"O": 0.34, "Si": 0.01, "Hf": 0.04, "La": 0.06, "Tl": 0.55}, "threshold_shift_V": -1.628, "largest_force_left_eV_per_angstrom": 0.111, "dopants": {"La": {"effective_coordination_number": 3.98, "oxygen_bond_angstrom": 2.361, "share_of_its_oxygens_on_Si": 0.29, "share_of_its_oxygens_on_Hf": 0.71}, "Tl": {"effective_coordination_number": 4.03, "oxygen_bond_angstrom": 2.683, "share_of_its_oxygens_on_Si": 0.52, "share_of_its_oxygens_on_Hf": 0.59}}, "Si_O_Si_bridges": 45, "oxygens_on_one_Si": 6, "O_O_bonds": 0}, "structure_from_the_learned_potentials": {"cell_angstrom": [10.5, 10.5, 29.0], "elements": "O O O O O Si Si O Si Si Si Si O O O O O O Si O O O Si O Si Si O Si Si O O O O O O Si O O O O Si O O O O Si Si Si O O O Si Si Si O O O O O O O Si O O O Si O O Si Si O O Hf Hf O Hf Hf O Hf O O O O O Hf O O O O Hf O O Hf Hf Hf Hf Hf O Hf O O Hf Hf O O O O O O O O Hf O O Hf O Hf O O O O O Hf O O Hf O O O O O Hf O O O O Hf O Hf O O O Hf O O O O La Tl O Tl La Tl Tl Tl Tl O O", "tags": "11100010101011010011110001001100010111001110101101010011110111000111000021212112221112111112212111112221211122222222222121111112212221112112122211111111111111", "positions_angstrom": [[10.063, 7.985, 8.742], [1.66, 7.778, 9.942], [6.652, 0.702, 14.058], [3.056, 2.138, 5.124], [9.836, 2.84, 7.416], [6.588, 8.017, 8.373], [8.654, 8.01, 13.258], [6.633, 6.939, 7.169], [2.987, 8.259, 9.203], [5.746, 5.693, 6.681], [5.467, 3.858, 11.326], [9.728, 3.36, 5.862], [9.346, 9.488, 12.83], [2.729, 0.937, 14.075], [7.892, 8.933, 8.218], [2.247, 0.875, 11.5], [4.562, 0.267, 6.291], [6.863, 2.815, 7.356], [6.695, 6.82, 11.313], [1.109, 3.37, 11.148], [6.417, 5.205, 11.272], [6.584, 7.308, 9.794], [1.737, 2.535, 5.957], [1.404, 1.349, 7.033], [3.181, 6.99, 6.536], [0.447, 6.81, 9.481], [0.522, 5.616, 8.365], [4.098, 9.515, 7.157], [9.036, 0.076, 11.661], [3.429, 9.225, 12.811], [2.936, 9.624, 8.309], [5.341, 8.984, 8.047], [10.031, 4.957, 5.987], [10.171, 1.242, 11.954], [1.696, 6.51, 6.135], [0.979, 1.77, 11.047], [4.07, 8.549, 10.349], [3.134, 6.735, 11.961], [3.284, 7.019, 8.171], [5.412, 4.876, 8.042], [3.297, 0.384, 12.692], [0.61, 1.529, 9.502], [4.085, 4.285, 12.071], [1.871, 3.975, 6.726], [6.301, 2.834, 12.295], [6.883, 3.196, 5.762], [3.216, 5.439, 12.939], [0.474, 4.701, 11.918], [3.531, 8.483, 6.035], [3.802, 5.87, 14.361], [0.426, 2.668, 5.001], [4.038, 8.048, 11.874], [5.512, 3.273, 8.156], [0.095, 1.511, 7.989], [0.164, 5.919, 10.823], [8.161, 7.171, 11.912], [1.644, 5.003, 13.018], [9.7, 7.266, 14.211], [6.562, 4.777, 5.632], [9.349, 9.882, 10.273], [7.528, 0.658, 11.612], [9.286, 9.432, 8.737], [9.449, 0.382, 7.891], [4.343, 6.039, 5.956], [8.344, 2.953, 5.154], [6.31, 1.204, 12.589], [5.428, 3.133, 9.82], [5.559, 7.566, 12.197], [0.892, 5.282, 6.827], [4.426, 1.811, 5.914], [4.299, 2.592, 7.338], [5.72, 2.302, 5.066], [7.341, 1.826, 23.569], [0.559, 2.845, 19.88], [2.088, 0.682, 23.988], [0.205, 8.32, 19.861], [3.84, 1.832, 23.568], [5.62, 7.203, 19.609], [6.85, 9.676, 15.501], [2.085, 5.936, 23.996], [0.338, 3.086, 21.99], [9.088, 8.376, 23.937], [7.54, 4.298, 18.31], [7.293, 8.396, 13.972], [3.815, 3.316, 19.826], [5.593, 0.682, 23.991], [1.324, 6.395, 16.498], [0.551, 6.464, 19.29], [4.098, 9.705, 18.237], [7.184, 3.078, 19.801], [2.378, 1.918, 19.717], [0.336, 5.611, 22.181], [3.836, 7.086, 23.566], [10.198, 7.774, 16.17], [9.089, 9.743, 22.459], [9.165, 0.188, 17.95], [7.283, 8.272, 19.88], [5.598, 4.288, 20.389], [9.234, 5.355, 18.655], [2.028, 9.145, 20.261], [9.086, 5.934, 23.999], [0.337, 1.829, 23.569], [5.59, 9.747, 22.463], [5.306, 2.048, 19.265], [5.588, 5.938, 23.995], [10.412, 1.166, 19.152], [7.703, 1.336, 18.897], [9.133, 3.927, 20.316], [7.341, 0.361, 22.171], [5.588, 3.124, 23.943], [9.089, 3.12, 23.951], [2.087, 9.75, 22.459], [2.085, 8.377, 23.932], [0.337, 8.337, 21.979], [7.339, 7.083, 23.568], [0.337, 0.364, 22.173], [9.088, 4.493, 22.476], [7.348, 3.084, 21.99], [5.584, 8.378, 23.938], [8.672, 6.893, 19.79], [3.839, 8.338, 21.98], [2.086, 4.434, 20.324], [1.947, 5.49, 18.209], [0.36, 4.061, 18.233], [9.061, 9.482, 20.325], [5.832, 0.292, 18.491], [1.255, 8.976, 15.445], [7.343, 8.333, 21.981], [3.837, 5.61, 22.183], [5.922, 0.668, 16.565], [3.842, 0.364, 22.175], [5.588, 4.498, 22.473], [2.09, 3.123, 23.943], [7.332, 9.362, 18.125], [3.169, 7.111, 18.37], [8.852, 9.439, 15.923], [0.336, 7.085, 23.565], [10.423, 8.97, 17.966], [3.934, 8.402, 19.726], [9.087, 0.677, 23.989], [9.043, 6.323, 16.927], [7.34, 5.61, 22.182], [2.085, 4.496, 22.472], [3.84, 3.086, 21.986], [5.445, 8.336, 15.795], [9.88, 1.27, 16.448], [3.508, 4.202, 18.052], [3.245, 7.86, 15.943], [5.61, 5.738, 17.702], [4.789, 0.805, 12.17], [2.155, 0.749, 17.672], [0.343, 0.365, 14.721], [9.906, 4.371, 15.14], [8.554, 3.569, 10.494], [4.666, 2.468, 15.462], [6.362, 6.072, 14.675], [9.6, 4.288, 12.589], [5.647, 9.673, 20.344]]}, "structure_after_r2SCAN": {"cell_angstrom": [10.5, 10.5, 29.0], "elements": "O O O O O Si Si O Si Si Si Si O O O O O O Si O O O Si O Si Si O Si Si O O O O O O Si O O O O Si O O O O Si Si Si O O O Si Si Si O O O O O O O Si O O O Si O O Si Si O O Hf Hf O Hf Hf O Hf O O O O O Hf O O O O Hf O O Hf Hf Hf Hf Hf O Hf O O Hf Hf O O O O O O O O Hf O O Hf O Hf O O O O O Hf O O Hf O O O O O Hf O O O O Hf O Hf O O O Hf O O O O La Tl O Tl La Tl Tl Tl Tl O O", "tags": "11100010101011010011110001001100010111001110101101010011110111000111000021212112221112111112212111112221211122222222222121111112212221112112122211111111111111", "positions_angstrom": [[10.052, 7.984, 8.747], [1.645, 7.786, 9.929], [6.622, 0.819, 14.124], [3.056, 2.138, 5.124], [9.836, 2.84, 7.416], [6.588, 8.017, 8.373], [8.543, 8.079, 13.277], [6.633, 6.939, 7.169], [2.977, 8.26, 9.202], [5.746, 5.693, 6.681], [5.438, 3.869, 11.325], [9.728, 3.36, 5.862], [9.344, 9.493, 12.837], [2.634, 0.912, 14.05], [7.892, 8.933, 8.218], [2.248, 0.857, 11.461], [4.562, 0.267, 6.291], [6.863, 2.815, 7.356], [6.664, 6.813, 11.315], [1.108, 3.36, 11.161], [6.407, 5.198, 11.248], [6.574, 7.306, 9.791], [1.737, 2.535, 5.957], [1.404, 1.349, 7.033], [3.181, 6.99, 6.536], [0.434, 6.807, 9.489], [0.522, 5.616, 8.365], [4.098, 9.515, 7.157], [9.019, 0.08, 11.674], [3.386, 9.207, 12.799], [2.936, 9.624, 8.309], [5.341, 8.984, 8.047], [10.031, 4.957, 5.987], [10.163, 1.24, 11.942], [1.696, 6.51, 6.135], [0.978, 1.764, 11.045], [4.052, 8.553, 10.348], [3.082, 6.719, 11.923], [3.284, 7.019, 8.171], [5.412, 4.876, 8.042], [3.254, 0.364, 12.69], [0.608, 1.537, 9.496], [4.068, 4.3, 12.087], [1.871, 3.975, 6.726], [6.282, 2.84, 12.272], [6.883, 3.196, 5.762], [3.173, 5.45, 12.939], [0.451, 4.689, 11.922], [3.531, 8.483, 6.035], [3.731, 5.93, 14.353], [0.426, 2.668, 5.001], [3.994, 8.029, 11.868], [5.512, 3.273, 8.156], [0.095, 1.511, 7.989], [0.162, 5.912, 10.822], [8.108, 7.206, 11.932], [1.609, 4.996, 13.026], [9.512, 7.282, 14.264], [6.562, 4.777, 5.632], [9.312, 9.894, 10.276], [7.506, 0.65, 11.666], [9.279, 9.437, 8.745], [9.449, 0.382, 7.891], [4.343, 6.039, 5.956], [8.344, 2.953, 5.154], [6.285, 1.225, 12.63], [5.392, 3.137, 9.815], [5.503, 7.525, 12.187], [0.892, 5.282, 6.827], [4.426, 1.811, 5.914], [4.299, 2.592, 7.338], [5.72, 2.302, 5.066], [7.099, 1.853, 23.574], [0.322, 2.887, 19.896], [1.846, 0.71, 23.994], [-0.028, 8.34, 19.881], [3.598, 1.86, 23.574], [5.394, 7.249, 19.618], [6.702, 9.713, 15.519], [1.843, 5.963, 24.002], [0.095, 3.113, 21.995], [8.846, 8.403, 23.943], [7.3, 4.332, 18.319], [7.167, 8.566, 13.892], [3.584, 3.332, 19.834], [5.35, 0.71, 23.997], [1.144, 6.409, 16.5], [0.318, 6.492, 19.297], [3.878, 9.699, 18.215], [6.944, 3.104, 19.803], [2.138, 1.946, 19.758], [0.093, 5.639, 22.187], [3.593, 7.113, 23.571], [10.03, 7.808, 16.209], [8.846, 9.771, 22.465], [8.959, 0.218, 17.984], [7.05, 8.318, 19.886], [5.359, 4.312, 20.387], [9.002, 5.387, 18.666], [1.792, 9.174, 20.266], [8.843, 5.961, 24.004], [0.095, 1.856, 23.574], [5.347, 9.774, 22.469], [5.066, 2.076, 19.239], [5.345, 5.966, 24.001], [10.182, 1.206, 19.179], [7.463, 1.372, 18.873], [8.892, 3.966, 20.322], [7.098, 0.388, 22.176], [5.345, 3.152, 23.949], [8.846, 3.148, 23.957], [1.845, 9.777, 22.465], [1.842, 8.404, 23.937], [0.095, 8.365, 21.984], [7.096, 7.11, 23.574], [0.095, 0.392, 22.179], [8.845, 4.52, 22.482], [7.105, 3.111, 21.995], [5.342, 8.406, 23.943], [8.434, 6.937, 19.78], [3.596, 8.365, 21.985], [1.854, 4.468, 20.326], [1.718, 5.505, 18.226], [0.122, 4.09, 18.237], [8.826, 9.523, 20.318], [5.603, 0.32, 18.475], [1.094, 8.986, 15.466], [7.1, 8.36, 21.987], [3.595, 5.638, 22.188], [5.659, 0.658, 16.539], [3.599, 0.391, 22.181], [5.346, 4.526, 22.479], [1.847, 3.151, 23.949], [7.111, 9.397, 18.107], [2.947, 7.117, 18.401], [8.682, 9.444, 15.958], [0.094, 7.112, 23.571], [10.229, 9.003, 17.99], [3.7, 8.434, 19.733], [8.844, 0.705, 23.995], [8.865, 6.329, 16.922], [7.098, 5.637, 22.188], [1.843, 4.524, 22.478], [3.597, 3.113, 21.992], [5.316, 8.338, 15.741], [9.709, 1.28, 16.472], [3.265, 4.207, 18.054], [3.095, 7.86, 15.978], [5.372, 5.729, 17.741], [4.766, 0.793, 12.227], [1.958, 0.804, 17.718], [0.227, 0.417, 14.756], [9.767, 4.396, 15.188], [8.523, 3.552, 10.51], [4.472, 2.488, 15.448], [6.296, 6.153, 14.754], [9.563, 4.276, 12.558], [5.413, 9.724, 20.336]]}, "run_times": ["melt and quench of 2 cells with the learned potential PET-MAD, 64 runs (158 atoms): 2,806 to 4,915 s each on 4 vCPUs (AMD EPYC, Intel Xeon).", "r²SCAN relaxation, 125 runs (158 atoms): 82 to 870 s each on 16 vCPUs (AMD EPYC, Intel Xeon).", "HSE06 single point, 4 runs (158 atoms): 416 to 994 s each on 16 vCPUs (AMD EPYC, Intel Xeon)."]}